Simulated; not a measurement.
{"formula": "CsSnI3", "space_group": "Pnma", "property": "the band gap as a Kohn–Sham gap plus an explicit derivative discontinuity", "method": {"name": "the GLLB-SC potential, starting from the crystal as relaxed in r²SCAN+rVV10", "program": "GPAW 26.7.0", "run_in": "GLLB-SC", "in_general": "Kuisma and colleagues' potential (2010) models exact exchange, and jumps when an electron is added. It runs self-consistently on the ground state's structure, in any antiferromagnetic order, without spin–orbit coupling. Against measured gaps (Tran and Blaha's list, 2017), at measured cells, ours err by 0.35 eV without bias for 29 common s–p semiconductors. They average 0.8 eV too high for 19 wide-gap insulators, and 0.9 too low for four copper(I) compounds. GPAW gives the levels and the discontinuity, and our own scripts find the band edges. Any check in JDFTx uses pseudopotentials from an atomic solver of our own, since it can't read GPAW's files.", "caveats": ["Two forms have this group. This is the black perovskite, and the yellow form is calculated apart."]}, "structure": {"cell": {"a": 8.816, "b": 12.326, "c": 8.381}, "sites": [["Cs", "4c", 0.07, 0.25, 0.526], ["Sn", "4a", 0, 0, 0], ["I", "4c", 0.0018, 0.25, 0.0623], ["I", "8d", 0.1992, 0.5311, 0.3055]], "relaxed_in": "r²SCAN+rVV10", "starting_structure": "a calculated one from the Materials Project"}, "values": {"band_gap_in_GLLB-SC_in_eV": 1.21, "excess_of_the_least_direct_gap_over_the_band_gap_in_GLLB-SC_in_eV": 0}, "notes_on_the_results": {"notes": ["Band gap in GLLB-SC, by GPAW, on the structure that r²SCAN+rVV10 gave: 1.21 eV, direct, at Γ.", "The Kohn–Sham levels lie 0.86 eV apart, and the derivative discontinuity raises the empty ones by 0.35 eV.", "Band gap in r²SCAN+rVV10 itself, by our DFT code in the ground state: 0.81 eV, direct, at Γ."]}, "run_times": {"this_calculation": ["GPAW, GLLB-SC ground state and band-edge search (20 atoms, 24 k-points): 32 min on 16 vCPUs (Intel Xeon)."]}}